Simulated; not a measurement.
{"formula": "PdAu5Sn8", "space_group": "I-4", "property": "relaxed structure and formation energy", "method": {"name": "r²SCAN", "program": "dft", "known_error": "On alloys and other crystals with few anions or none in our tests, it missed measured formation enthalpies by 0.05 eV per atom and volumes by 1.5% on average. Its competing phases and elements may have used any of our builds. Put on one zero, their energies agreed within 0.13 meV per atom in nine of ten, but about one magnetic run in fifty ended in another state."}, "notes": ["The values with spin–orbit coupling rest on a further run, with no atom moved. All the others leave it out.", "The hull is built from a list of measured and predicted phases of these elements, in the same method. Most of those were relaxed by a learned potential and then loosely by DFT, which in a few left the potential's cell as it was.", "In our tests the cohesive energies of 22 transition metals missed by 0.4 eV per atom on average, and a compound carries its elements' errors in proportion.", "The states at the Fermi level are averaged over about 0.1 eV.", "A label such as Au1 counts that element's sites, in the structure's order.", "The formation energy is relative to fcc Pd (ferromagnetic in r²SCAN, unlike the real metal; the moments lower that metal by about 10 meV per Pd atom), fcc Au and grey Sn.", "Our list of phases has no other structure of this formula, so none was compared.", "r²SCAN puts grey tin, the reference for Sn, about 0.1 eV per atom too far below white tin, the metal (against the real difference in Mehl et al., arXiv:2010.07168). So a metal's formation energy can be about 0.1 eV too high for each Sn atom, as our fit to measured intermetallics also finds, with a wide scatter. That changes its energy above the hull only where elemental Sn is a competing phase."], "values": {"formation_energy_eV_per_atom": -0.033, "energy_above_hull_meV_per_atom": 142, "cohesive_energy_eV_per_atom": 3.41, "band_gap_eV": 0.0, "states_at_fermi_level_per_eV_per_atom": 0.38, "unenhanced_sommerfeld_coefficient_mJ_per_K2_per_mol_of_atoms": 0.89, "density_g_per_cm3": 10.53, "volume_Å3_per_atom": 23.0, "magnetic_order": "none", "formation_energy_with_spin_orbit_eV_per_atom": -0.027, "band_gap_with_spin_orbit_eV": 0.0, "states_at_fermi_level_with_spin_orbit_per_eV_per_atom": 0.38, "dimensions_of_bonding": 3, "is_polar": false, "nearest_neighbours_Å": {"Au–Sn": 2.79, "Pd–Sn": 2.9}, "neighbours": {"Pd": "8 Sn (4 at 2.90 and 4 at 2.92 Å) [distorted triangular dodecahedron]", "Au1": "8 Sn (4 at 2.79 and 4 at 3.30 Å)", "Au2": "8 Sn at 2.83 to 3.60 Å", "Sn1": "5 Au (3 at 2.79 to 2.84 and 2 at 3.36 to 3.60 Å), 1 Pd at 2.90 Å and 4 Sn at 3.27 to 3.59 Å", "Sn2": "5 Au at 2.83 to 3.30 Å, 1 Pd at 2.92 Å and 4 Sn (1 at 3.29, 1 at 3.52 and 2 at 3.59 Å)"}, "shortest_distances_of_other_pairs_Å": {"Au–Au": 3.73, "Pd–Au": 3.88}, "lowest_mixture_of_other_formulas": [{"formula": "Au2Sn3", "space_group": "Pnma", "share_of_atoms": 0.714, "formation_energy_eV_per_atom": -0.115, "structure_is_from": "our own calculations"}, {"formula": "PdAuSn2", "space_group": "P-3m1", "share_of_atoms": 0.286, "formation_energy_eV_per_atom": -0.327, "structure_is_from": "the Materials Project"}], "energy_above_that_mixture_meV_per_atom": 142}, "structure": {"cell": {"a": 8.74, "c": 8.43}, "sites": [["Pd", "2a", 0, 0, 0], ["Au", "2c", 0, 0.5, 0.25], ["Au", "8g", 0.1342, 0.2657, 0.5927], ["Sn", "8g", 0.0328, 0.184, 0.284], ["Sn", "8g", 0.087, 0.3141, 0.9216]], "relaxed_in": "r²SCAN", "before_relaxation": {"source": "a calculated one from the Alexandria database", "space_group": "I-4", "cell": {"a": 8.697, "c": 8.652}, "sites": [["Pd", "2a", 0, 0, 0], ["Au", "2c", 0, 0.5, 0.25], ["Au", "8g", 0.1171, 0.2491, 0.6084], ["Sn", "8g", 0.0618, 0.1787, 0.2843], ["Sn", "8g", 0.0751, 0.3143, 0.9343]]}}, "notes_on_the_results": {"notes": ["DFT reaches this structure both by itself and after a learned potential has taken the relaxation's first steps. No distortion of lower symmetry was looked for, except any that an order of spins or orbitals brings, so the crystal may be unstable against one.", "No lower state came from starting with parallel spins."]}, "run_times": {"relaxation_and_ground_state": ["The learned potential PET-MAD, first guess at the structure, which DFT may not use (14 atoms): 11 s on 4 vCPUs (Intel Xeon).", "r²SCAN single point, 5 runs (14 atoms): from 17 s (96 k-points, light settings) to 33 s (96 k-points, spin-polarised, light settings) on 4 vCPUs (Intel Xeon), summing to 2.2 min.", "r²SCAN single point (14 atoms, 256 k-points): 22 s on 16 vCPUs (Intel Xeon).", "r²SCAN relaxation, 4 runs (14 atoms): from 27 s (108 k-points, 9 steps) to 63 s (256 k-points, 6 steps) on 16 vCPUs (Intel Xeon), summing to 2.9 min.", "r²SCAN relaxation (14 atoms, 45 k-points, 3 steps): 22 s on 4 vCPUs (Intel Xeon).", "r²SCAN single point with band energies (14 atoms, 192 k-points, bands at 130 k-points): 66 s on 16 vCPUs (Intel Xeon).", "r²SCAN single point with density of states (14 atoms, 4×4×4 k-mesh, 8×8×8 k-mesh for the density of states): 21 s on 16 vCPUs (Intel Xeon).", "r²SCAN+SOC single point with density of states (14 atoms, 4×4×4 k-mesh, 8×8×8 k-mesh for the density of states): 1.9 min on 16 vCPUs (Intel Xeon).", "Together these used 2.0 vCPU-hours."]}}